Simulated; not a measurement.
{"material": "amorphous Si₉₁B₉ oxynitride with 51% N", "family": "silicate glasses and oxynitrides", "design": {"base": "Si", "second": "B", "second_percent": 9, "third": null, "third_percent": 0, "fourth": null, "fourth_percent": 0, "nitrogen": 51}, "nominal_atomic_percent": {"B": 3.52, "N": 31.06, "O": 29.84, "Si": 35.58}, "method": "One cell of this glass, which learned potentials quenched from the melt and DFT then relaxed. One cell's values scatter about the glass's. Springs kept the hot anions from pairing. So fast a quench leaves more disorder than a real glass has, and the composition may really crystallise or unmix. VASP then calculated the cells in r²SCAN+rVV10 at one k-point, without spin. A cell counts as relaxed if no force is over 0.15 eV/Å. A learned potential proposes how the ions follow a strain or a field, and directions in which it slides are pinned. That can leave one cell's modulus a fifth too high. The moduli are Voigt's averages, an upper bound. Neighbours are counted within 1.32 times the cation's usual distance to its three nearest anions, and their means are over the cations. The mean bond length averages each kind of bond's median. The formation energy is from the elements' crystals and molecules, whose runs had their own cutoff and k-meshes, with no correction. The electrons' responses are plain r²SCAN's. The spectrum is of independent electrons on a finer mesh, with the empty bands raised by HSE06's shift. Tauc's line is fitted where α is 30,000 to 200,000 per cm, and no gap is given where it ends well below the cells' lowest transitions. The index is at 633 nm, from ε∞ in a finite field, with that spectrum's dispersion.", "check_against_measurements": {"summary": "Against measurements on dense films and bulk glasses of oxides and oxynitrides, this method's mean error, and its root-mean-square error in a change, were: density 1% low and 5% (45 cases); Young's modulus 18% low and 21% (29 cases); index 1% high and 3% (34 cases); dielectric constant κ 3% low and 37% (76 cases); Tauc gap 13% low and 23% (31 cases, and 1 with no value). Over amorphous materials of all sorts, they were 1% high and 2% for 50 bond lengths, and 1% high and 13% for 53 coordination numbers. No formation energy or thermal conductivity was compared.", "properties": {"density": {"bar": "met", "least_change_taken_as_resolved": "12%"}, "Young's modulus": {"bar": "missed, with an error in a change of 21% (23% among films), against a bar of 11% and 64% for predicting no change", "least_change_taken_as_resolved": "26%"}, "refractive index": {"bar": "missed, with an error in a change of 4.1% among films, against a bar of 3.5% and 19% for predicting no change", "least_change_taken_as_resolved": "7%"}, "dielectric constant κ": {"bar": "missed, with an error in a change of 37% (45% among films), against a bar of 15% and 90% for predicting no change", "least_change_taken_as_resolved": "57%"}, "Tauc gap": {"bar": "missed, with an error in a change of 23%, against a bar of 9% and 39% for predicting no change", "least_change_taken_as_resolved": "26%"}, "mean bond length": {"bar": "missed, with an error in a change of 2.7% among films, against a bar of 2% and 22% for predicting no change", "least_change_taken_as_resolved": "4%"}, "mean coordination number": {"bar": "missed, with an error in a change of 13% (15% among films), against a bar of 10% and 69% for predicting no change", "least_change_taken_as_resolved": "17%"}}}, "caution": "Some of these results are doubtful; see the notes after them.", "atoms_in_the_cell": {"B": 4, "N": 32, "O": 30, "Si": 36}, "density_g_per_cm3": 2.264, "youngs_modulus_gpa": 106.818, "mean_coordination": 3.75, "mean_bond_length_angstrom": 1.67, "formation_energy_ev_per_atom": -1.734, "bulk_modulus_gpa": 73.7, "shear_modulus_gpa": 42.441, "hse06_gap_between_levels_at_gamma_ev": 0.142, "failures": ["It gave no response to a field. Its gap in r²SCAN is under 0.25 eV, which is too narrow for a finite field."], "structure_from_the_learned_potential": {"cubic_cell_side_angstrom": 11.316, "positions_angstrom": {"B": [[7.121, 4.073, 10.2], [3.716, 2.115, 1.087], [0.685, 0.713, 4.324], [9.888, 0.395, 8.637]], "N": [[7.064, 1.604, 4.992], [6.44, 2.55, 7.134], [6.325, 11.213, 3.026], [10.574, 9.892, 2.816], [1.028, 8.24, 1.084], [3.912, 9.715, 5.028], [10.949, 6.188, 5.902], [5.876, 7.96, 6.217], [11.171, 0.575, 9.355], [9.997, 10.957, 7.436], [4.054, 1.247, 5.937], [1.834, 4.293, 3.822], [1.431, 5.348, 1.632], [6.056, 10.862, 6.048], [10.314, 5.217, 3.512], [7.172, 0.345, 0.16], [3.247, 7.295, 0.965], [7.663, 5.32, 10.665], [0.344, 0.677, 1.251], [4.63, 1.48, 0.503], [9.268, 7.71, 4.027], [1.344, 7.509, 7.745], [8.474, 10.327, 4.792], [7.911, 7.669, 11.059], [1.879, 0.382, 4.587], [10.357, 8.889, 6.217], [3.897, 3.016, 8.08], [2.677, 2.764, 1.707], [0.955, 6.456, 10.333], [8.004, 9.432, 2.044], [1.377, 10.186, 7.669], [8.816, 3.957, 5.743]], "O": [[2.502, 0.226, 9.744], [10.831, 1.009, 3.882], [5.812, 1.451, 9.406], [5.837, 6.653, 1.245], [3.914, 9.263, 7.508], [2.132, 7.572, 5.135], [9.643, 1.589, 11.284], [2.758, 8.935, 9.688], [9.911, 7.538, 1.585], [7.227, 7.004, 8.542], [8.423, 6.879, 6.346], [9.838, 6.505, 9.158], [0.036, 3.142, 2.2], [10.024, 9.526, 0.224], [0.856, 2.486, 11.012], [8.901, 0.615, 2.209], [7.94, 9.239, 7.371], [8.661, 0.841, 9.092], [8.101, 5.927, 2.056], [2.967, 10.147, 0.662], [4.176, 5.015, 2.248], [10.841, 8.767, 9.016], [4.302, 7.363, 3.462], [2.528, 9.165, 3.001], [2.089, 5.246, 6.346], [6.06, 4.104, 9.364], [7.681, 2.91, 10.599], [1.716, 1.533, 7.508], [4.895, 10.524, 10.335], [0.149, 3.573, 5.563]], "Si": [[0.405, 4.608, 2.819], [5.786, 1.234, 6.181], [2.558, 8.801, 1.436], [11.147, 1.21, 10.923], [1.596, 6.671, 0.498], [7.47, 11.141, 1.832], [10.456, 0.26, 2.422], [5.084, 9.379, 6.31], [3.301, 10.282, 10.403], [7.249, 7.748, 7.081], [2.99, 2.387, 6.884], [1.776, 3.89, 5.496], [10.941, 8.91, 1.473], [8.292, 6.629, 9.683], [1.063, 2.28, 1.302], [2.435, 8.869, 8.079], [8.224, 1.401, 10.574], [0.087, 7.207, 9.176], [5.45, 2.832, 8.542], [1.395, 0.352, 8.545], [4.416, 6.624, 1.991], [9.785, 7.404, 5.67], [10.262, 4.656, 5.302], [5.589, 0.614, 10.78], [11.101, 9.568, 7.608], [1.303, 6.654, 6.263], [9.003, 9.987, 6.416], [3.225, 8.356, 4.21], [3.34, 11.274, 5.123], [9.031, 9.331, 3.499], [9.378, 6.492, 2.863], [7.683, 2.85, 5.962], [7.295, 6.311, 0.678], [8.706, 8.701, 0.705], [2.713, 4.394, 2.376], [7.004, 11.239, 4.547]]}}, "structure_relaxed_by_dft": {"cubic_cell_side_angstrom": 11.33, "positions_angstrom": {"B": [[7.13, 4.077, 10.203], [3.747, 2.116, 1.092], [0.642, 0.704, 4.373], [9.91, 0.381, 8.659]], "N": [[7.063, 1.569, 5.004], [6.362, 2.583, 7.067], [6.384, 11.262, 3.056], [10.602, 9.921, 2.817], [1.028, 8.296, 1.01], [3.908, 9.69, 5.044], [10.959, 6.181, 5.916], [5.898, 7.965, 6.243], [11.196, 0.552, 9.379], [10.029, 10.971, 7.451], [4.016, 1.213, 5.947], [1.833, 4.298, 3.809], [1.424, 5.373, 1.624], [6.05, 10.857, 6.059], [10.328, 5.229, 3.505], [7.199, 0.362, 0.158], [3.24, 7.312, 0.982], [7.67, 5.322, 10.688], [0.352, 0.687, 1.244], [4.677, 1.472, 0.535], [9.305, 7.727, 4.033], [1.356, 7.493, 7.775], [8.496, 10.317, 4.82], [7.918, 7.682, 11.087], [1.821, 0.312, 4.636], [10.39, 8.892, 6.241], [3.906, 3.062, 8.024], [2.695, 2.764, 1.706], [0.983, 6.447, 10.329], [8.004, 9.475, 2.071], [1.412, 10.189, 7.688], [8.787, 3.984, 5.709]], "O": [[2.526, 0.215, 9.768], [10.828, 1.039, 3.881], [5.764, 1.449, 9.384], [5.846, 6.681, 1.261], [3.931, 9.22, 7.537], [2.118, 7.552, 5.152], [9.68, 1.649, 11.282], [2.77, 8.939, 9.729], [9.922, 7.585, 1.589], [7.251, 7.012, 8.563], [8.442, 6.914, 6.35], [9.861, 6.521, 9.204], [0.039, 3.147, 2.168], [9.998, 9.574, 0.229], [0.896, 2.485, 11.002], [8.933, 0.639, 2.201], [7.95, 9.259, 7.388], [8.684, 0.831, 9.113], [8.113, 5.966, 2.064], [3.02, 10.171, 0.697], [4.173, 5.03, 2.245], [10.884, 8.785, 9.035], [4.305, 7.38, 3.467], [2.475, 9.141, 3.021], [2.079, 5.222, 6.354], [6.078, 4.109, 9.342], [7.66, 2.897, 10.59], [1.732, 1.533, 7.553], [4.924, 10.533, 10.349], [0.119, 3.563, 5.539]], "Si": [[0.393, 4.61, 2.801], [5.734, 1.212, 6.169], [2.557, 8.828, 1.446], [11.175, 1.221, 10.932], [1.609, 6.7, 0.505], [7.526, 11.184, 1.812], [10.49, 0.273, 2.422], [5.072, 9.376, 6.33], [3.328, 10.291, 10.44], [7.282, 7.762, 7.118], [2.961, 2.371, 6.852], [1.751, 3.881, 5.48], [10.96, 8.957, 1.454], [8.304, 6.64, 9.721], [1.084, 2.282, 1.286], [2.445, 8.859, 8.122], [8.261, 1.414, 10.59], [0.09, 7.218, 9.173], [5.456, 2.838, 8.541], [1.407, 0.335, 8.581], [4.42, 6.64, 1.996], [9.815, 7.415, 5.676], [10.262, 4.659, 5.282], [5.606, 0.622, 10.789], [11.138, 9.592, 7.618], [1.298, 6.636, 6.283], [9.043, 9.991, 6.446], [3.2, 8.343, 4.222], [3.282, 11.232, 5.159], [9.075, 9.35, 3.513], [9.403, 6.516, 2.862], [7.626, 2.904, 5.911], [7.298, 6.321, 0.684], [8.7, 8.721, 0.723], [2.712, 4.397, 2.36], [7.037, 11.211, 4.612]]}}, "notes_on_the_results": {"known_limit": "Over the 6 cells of amorphous Si₉₁B₉ oxynitride with 51% N, 3 of the 21 B atoms have only two neighbours. The learned potential's fast quench often leaves such atoms, so boron's coordination here, and the properties that depend on it, needn't be a real glass's. "}, "run_times": ["melt and quench on the learned potential PET-MAD-S 1.6 (with VASP's single points, to correct its pressure), 6 runs (97 to 102 atoms): 6,918 to 7,133 s each on 4 vCPUs (AMD EPYC).", "r²SCAN+rVV10 relaxation in VASP, 6 runs (97 to 102 atoms): 196 to 12,083 s each on 16 vCPUs (AMD EPYC, Intel Xeon).", "r²SCAN response to a field in VASP, 3 runs (97 to 100 atoms): 576 to 687 s each on 16 vCPUs (AMD EPYC, Intel Xeon).", "r²SCAN response to a field in VASP (again, by damped steps, as the Born charges had missed their sum rule) (100 atoms): 939 s on 16 vCPUs (Intel Xeon).", "r²SCAN+rVV10 force constants in VASP, 3 runs (97 to 100 atoms): 219 to 499 s each on 16 vCPUs (AMD EPYC, Intel Xeon).", "r²SCAN+rVV10 elastic constants in VASP, 6 runs (97 to 102 atoms): 328 to 7,191 s each on 16 vCPUs (AMD EPYC, Intel Xeon).", "HSE06 levels in VASP, 4 runs (97 to 102 atoms): 74 to 606 s each on 16 vCPUs (AMD EPYC).", "r²SCAN optical spectrum in VASP, 4 runs (97 to 102 atoms): 356 to 1,344 s each on 16 vCPUs (AMD EPYC, Intel Xeon).", "r²SCAN response to a field in VASP, with no result: 871 s on 16 vCPUs (Intel Xeon)."]}